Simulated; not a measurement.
{"material": "amorphous Hf₀.₉Si₀.₁O₂ on Ge", "family": "amorphous insulators on silicon, germanium and other cubic channels", "design": {"channel": "Ge", "host": "Hf", "guest": "Si", "share": 0.1, "nitrogen": 0}, "what": "one periodic stack of amorphous Hf₀.₉Si₀.₁O₂ and Ge(001), with two interfaces", "formula": "Hf37Ge88O98Si4", "method": "A stack is periodic, with two abrupt interfaces on Ge(001), and has no native oxide, interlayer, hydrogen or fixed charge. The insulator has just enough extra anions to take the electrons of the faces' cut bonds. The insulator was melted and quenched between the faces by the learned potential PET-MAD, with every mass set to 25 u, under restraints that keep the channel whole, its back bonds free of anions, the anions apart and the film unpolarised. Then r²SCAN relaxed it for up to about eight steps at one k-point, with the channel's inner planes held, and lined up the two sides by the potentials at their atoms. The insulator's edges are medians over 6 cells of the glass alone, which PET-MAD quenched and r²SCAN relaxed. They are from PBE0 with 1/ε∞ of exact exchange, in one snapshot of PET-MAD's zero-point and 300 K vibrations. The channel's edges are HSE06's at r²SCAN's lattice, with the valence edge raised as spin–orbit coupling raises r²SCAN's. The code is our DFT code, but for the channel's lattice and spin–orbit shift and the glass's ε∞, which are VASP's.", "check_against_measurements": {"summary": "This method failed its check, against internal photoemission from one group on 12 channels and photoemission from seven groups on silicon. Between channels, a change in the insulator's conduction edge over the channel's valence edge was 0.68 eV off (root mean square), where 0.5 was allowed and predicting no change gives 0.70. A change of insulator was 0.69 eV off for electrons, against 0.64, and 0.87 for holes, against 0.92. Without silica, both were about twice as far off as predicting no change. Against internal photoemission, the conduction edges of insulators other than silica lay 0.5 eV too low on silicon, on average, and 0.5 eV too high on germanium. Barriers for holes were 0.7 eV too high on average, and Al₂O₃'s and HfO₂'s on silicon 0.9 to 2.3 eV too high. Nine of the alloy channels weren't compared, SiGe among them. The channel's gap, which the barrier for electrons subtracts, is unchecked, as are the density, the permittivity and the bonds.", "properties": {}}, "caveats": ["The potential feels no long-range field, and it sets where the ions near the interface end up, and so the interface's dipole. Melting eight pairs again in r²SCAN moved their mean barriers by up to 0.7 eV, and the standard errors leave that out.", "A stack has a gap if r²SCAN gives it over 0.3 eV at its one k-point. The others are averaged in, and the mean is unsound if they are the majority.", "By our own rule, a cell is partly crystallised if its cations' strongest Bragg peak is over half a perfect crystal's. Glassy ones have 0.15 to 0.4 of it, and some lie between.", "The hybrid's gaps of these glasses can miss those of real films by about 2 eV either way. Silica's is 9.9 eV against a measured 8.9 (Afanas'ev and Stesmans, 2000)."], "against_photoemission": "This very pair wasn't compared. In the check's HfO₂ on Ge, the insulator's conduction edge over the channel's valence edge is 0.52 eV above one group's measured value, and the barrier for holes is within 0.1 eV of what follows from that group's gap of the insulator. This design may miss by another amount.", "this_stack": {"electron_barrier_ev": 3.219, "hole_barrier_ev": 2.641, "r2scan_gap_at_one_k_point_ev": 0.533}, "mean_of_all_stacks": {"electron_barrier_ev": 2.826, "hole_barrier_ev": 3.035, "percent_with_a_gap": 90.0}, "partly_crystallised": false, "strongest_bragg_peak_of_the_cations": 0.234, "mean_atom_of_the_channel_faces": {"bonds_to_insulator_anions": 1.938, "bonds_to_insulator_cations": 0.0, "bonds_along_the_face": 0.125, "share_with_under_four_bonds": 0.062}, "largest_force_left_ev_angstrom": 0.135, "quench_ps": 13.8, "structure_from_learned_potential": {"lattice_angstrom": [[11.361, 0.0, 0.0], [0.0, 11.361, 0.0], [0.0, 0.0, 31.475]], "sites_fractional": [["Ge", 0.0361, 0.994, 0.4552], ["Ge", 0.2286, 0.2184, 0.4477], ["Ge", 0.9845, 0.4926, 0.4487], ["Ge", 0.2781, 0.7698, 0.4465], ["Ge", 0.489, 0.9857, 0.4608], ["Ge", 0.7878, 0.2673, 0.4612], ["Ge", 0.5139, 0.5384, 0.4568], ["Ge", 0.7489, 0.7229, 0.4548], ["Ge", 0.1252, 0.3729, 0.4067], ["Ge", 0.3805, 0.1132, 0.4071], ["Ge", 0.1338, 0.8732, 0.4021], ["Ge", 0.3859, 0.6288, 0.4027], ["Ge", 0.6232, 0.3722, 0.4164], ["Ge", 0.8828, 0.1159, 0.413], ["Ge", 0.6312, 0.8745, 0.4125], ["Ge", 0.8709, 0.6204, 0.4023], ["Ge", 0.9977, 0.2471, 0.3629], ["Ge", 0.253, 0.0021, 0.3592], ["Ge", 0.9996, 0.7488, 0.361], ["Ge", 0.2516, 0.4999, 0.3624], ["Ge", 0.5012, 0.2511, 0.3652], ["Ge", 0.7521, 0.9996, 0.3652], ["Ge", 0.5094, 0.7573, 0.3611], ["Ge", 0.7419, 0.492, 0.3625], ["Ge", 0.125, 0.125, 0.3158], ["Ge", 0.375, 0.375, 0.3158], ["Ge", 0.125, 0.625, 0.3158], ["Ge", 0.375, 0.875, 0.3158], ["Ge", 0.625, 0.125, 0.3158], ["Ge", 0.875, 0.375, 0.3158], ["Ge", 0.625, 0.625, 0.3158], ["Ge", 0.875, 0.875, 0.3158], ["Ge", 0.0, 0.0, 0.2707], ["Ge", 0.25, 0.25, 0.2707], ["Ge", 0.0, 0.5, 0.2707], ["Ge", 0.25, 0.75, 0.2707], ["Ge", 0.5, 0.0, 0.2707], ["Ge", 0.75, 0.25, 0.2707], ["Ge", 0.5, 0.5, 0.2707], ["Ge", 0.75, 0.75, 0.2707], ["Ge", 0.125, 0.375, 0.2256], ["Ge", 0.375, 0.125, 0.2256], ["Ge", 0.125, 0.875, 0.2256], ["Ge", 0.375, 0.625, 0.2256], ["Ge", 0.625, 0.375, 0.2256], ["Ge", 0.875, 0.125, 0.2256], ["Ge", 0.625, 0.875, 0.2256], ["Ge", 0.875, 0.625, 0.2256], ["Ge", 0.0, 0.25, 0.1805], ["Ge", 0.25, 0.0, 0.1805], ["Ge", 0.0, 0.75, 0.1805], ["Ge", 0.25, 0.5, 0.1805], ["Ge", 0.5, 0.25, 0.1805], ["Ge", 0.75, 0.0, 0.1805], ["Ge", 0.5, 0.75, 0.1805], ["Ge", 0.75, 0.5, 0.1805], ["Ge", 0.125, 0.125, 0.1354], ["Ge", 0.375, 0.375, 0.1354], ["Ge", 0.125, 0.625, 0.1354], ["Ge", 0.375, 0.875, 0.1354], ["Ge", 0.625, 0.125, 0.1354], ["Ge", 0.875, 0.375, 0.1354], ["Ge", 0.625, 0.625, 0.1354], ["Ge", 0.875, 0.875, 0.1354], ["Ge", 0.0018, 0.9945, 0.0872], ["Ge", 0.2551, 0.2498, 0.0914], ["Ge", 0.9964, 0.5014, 0.0896], ["Ge", 0.2496, 0.755, 0.0877], ["Ge", 0.4909, 0.0068, 0.0897], ["Ge", 0.7488, 0.2529, 0.0873], ["Ge", 0.4932, 0.4998, 0.0882], ["Ge", 0.7569, 0.7494, 0.091], ["Ge", 0.1318, 0.3786, 0.0489], ["Ge", 0.3899, 0.1532, 0.042], ["Ge", 0.135, 0.8816, 0.0366], ["Ge", 0.3644, 0.619, 0.0421], ["Ge", 0.6216, 0.3848, 0.0406], ["Ge", 0.8742, 0.1209, 0.0436], ["Ge", 0.6264, 0.8757, 0.0523], ["Ge", 0.8845, 0.6361, 0.0419], ["Ge", 0.0138, 0.2465, 0.0057], ["Ge", 0.2376, 0.0543, 0.996], ["Ge", 0.0538, 0.7061, 0.9954], ["Ge", 0.1986, 0.5324, 0.9979], ["Ge", 0.5664, 0.2534, 0.9792], ["Ge", 0.7193, 0.0127, 0.0034], ["Ge", 0.5102, 0.7458, 0.0084], ["Ge", 0.7265, 0.5455, 0.9989], ["O", 0.1322, 0.9852, 0.6969], ["O", 0.1539, 0.6096, 0.8558], ["O", 0.736, 0.6306, 0.749], ["O", 0.7323, 0.2454, 0.6144], ["O", 0.5938, 0.389, 0.8106], ["O", 0.2082, 0.6093, 0.7652], ["Hf", 0.3538, 0.1339, 0.7496], ["Hf", 0.8084, 0.1218, 0.6545], ["O", 0.6372, 0.6245, 0.4732], ["Hf", 0.701, 0.8036, 0.7617], ["O", 0.4674, 0.3254, 0.6584], ["O", 0.7338, 0.9555, 0.9529], ["O", 0.8884, 0.3849, 0.4697], ["O", 0.6209, 0.9636, 0.7458], ["O", 0.7777, 0.7331, 0.8898], ["O", 0.7102, 0.2292, 0.6974], ["O", 0.4342, 0.846, 0.9776], ["O", 0.4465, 0.5871, 0.6835], ["O", 0.4241, 0.5137, 0.7699], ["O", 0.0261, 0.7186, 0.9397], ["O", 0.6629, 0.9466, 0.8249], ["O", 0.9205, 0.6026, 0.8317], ["O", 0.0598, 0.243, 0.7543], ["Hf", 0.1879, 0.9325, 0.8219], ["O", 0.0296, 0.8988, 0.4991], ["O", 0.6314, 0.7833, 0.6931], ["Hf", 0.0378, 0.0901, 0.9041], ["O", 0.9927, 0.6195, 0.7472], ["Si", 0.8075, 0.6895, 0.8422], ["Hf", 0.0095, 0.7319, 0.5203], ["O", 0.3797, 0.8853, 0.7249], ["O", 0.3832, 0.8693, 0.4688], ["O", 0.478, 0.2757, 0.7496], ["O", 0.9282, 0.1986, 0.9312], ["O", 0.0086, 0.4412, 0.6979], ["O", 0.8703, 0.0003, 0.8795], ["O", 0.7745, 0.3774, 0.8712], ["Hf", 0.2677, 0.8813, 0.6702], ["O", 0.6847, 0.6091, 0.8356], ["O", 0.3118, 0.0337, 0.9475], ["Hf", 0.6866, 0.9803, 0.893], ["Hf", 0.3538, 0.7188, 0.7542], ["O", 0.6883, 0.2909, 0.9448], ["Hf", 0.4124, 0.4268, 0.7079], ["O", 0.2433, 0.7807, 0.9193], ["O", 0.0216, 0.5761, 0.493], ["O", 0.2541, 0.0249, 0.6287], ["Hf", 0.7988, 0.5713, 0.6152], ["O", 0.7807, 0.2236, 0.5145], ["Hf", 0.8766, 0.2734, 0.565], ["O", 0.2698, 0.2297, 0.7038], ["O", 0.6992, 0.1442, 0.8728], ["Hf", 0.6657, 0.2971, 0.7551], ["O", 0.4634, 0.2338, 0.854], ["Hf", 0.784, 0.8213, 0.6607], ["O", 0.9131, 0.9547, 0.6611], ["Hf", 0.9826, 0.9416, 0.7318], ["O", 0.2317, 0.4736, 0.5602], ["Hf", 0.6455, 0.3589, 0.6526], ["O", 0.6234, 0.5157, 0.6205], ["Hf", 0.0852, 0.6812, 0.8044], ["O", 0.4154, 0.6593, 0.5868], ["O", 0.4376, 0.8412, 0.6457], ["O", 0.1184, 0.151, 0.9757], ["Hf", 0.1672, 0.4632, 0.8835], ["O", 0.8392, 0.838, 0.7234], ["O", 0.5102, 0.0076, 0.9014], ["O", 0.2412, 0.7264, 0.6986], ["O", 0.0438, 0.2753, 0.5496], ["O", 0.8201, 0.7922, 0.8079], ["Hf", 0.8452, 0.0884, 0.8262], ["O", 0.1911, 0.1932, 0.8837], ["Hf", 0.6082, 0.3084, 0.8841], ["Hf", 0.3277, 0.1832, 0.6432], ["O", 0.7693, 0.5238, 0.9457], ["O", 0.0795, 0.8177, 0.8588], ["O", 0.3241, 0.4299, 0.8607], ["Hf", 0.067, 0.0508, 0.6381], ["O", 0.1459, 0.2183, 0.6373], ["O", 0.0904, 0.391, 0.826], ["Hf", 0.6027, 0.5531, 0.7798], ["O", 0.9313, 0.3732, 0.9894], ["O", 0.9847, 0.4308, 0.8948], ["O", 0.8116, 0.408, 0.7698], ["O", 0.8598, 0.6589, 0.6687], ["Hf", 0.2141, 0.308, 0.5501], ["O", 0.4206, 0.5442, 0.5004], ["Hf", 0.4083, 0.3666, 0.8139], ["O", 0.1526, 0.7092, 0.5656], ["Si", 0.5975, 0.0328, 0.7912], ["O", 0.1115, 0.851, 0.6293], ["O", 0.6945, 0.7284, 0.6141], ["O", 0.3046, 0.9776, 0.8672], ["Si", 0.1064, 0.8091, 0.9103], ["O", 0.1299, 0.1121, 0.4707], ["O", 0.944, 0.7139, 0.5852], ["Hf", 0.5224, 0.6725, 0.6345], ["O", 0.613, 0.6517, 0.9774], ["Hf", 0.3955, 0.8673, 0.9164], ["O", 0.4612, 0.0571, 0.7927], ["O", 0.3379, 0.2358, 0.5845], ["O", 0.4712, 0.2447, 0.9348], ["Hf", 0.1307, 0.5818, 0.705], ["O", 0.8535, 0.4431, 0.5775], ["O", 0.5338, 0.7201, 0.7737], ["O", 0.9674, 0.1608, 0.6824], ["Hf", 0.9118, 0.4154, 0.8329], ["O", 0.2844, 0.2653, 0.7905], ["O", 0.6098, 0.4419, 0.7205], ["Hf", 0.3045, 0.6166, 0.5415], ["O", 0.0683, 0.8476, 0.7753], ["O", 0.2149, 0.7083, 0.4918], ["O", 0.9221, 0.1218, 0.6023], ["Hf", 0.859, 0.3603, 0.9311], ["Hf", 0.5335, 0.9385, 0.6876], ["O", 0.5603, 0.4737, 0.8963], ["O", 0.4324, 0.0844, 0.6871], ["O", 0.0938, 0.6214, 0.6437], ["Hf", 0.0963, 0.2896, 0.6971], ["Hf", 0.1174, 0.2159, 0.8107], ["O", 0.0775, 0.9396, 0.9299], ["O", 0.8938, 0.0421, 0.7682], ["O", 0.6842, 0.1485, 0.7899], ["O", 0.2133, 0.0621, 0.78], ["O", 0.928, 0.2381, 0.8292], ["O", 0.6846, 0.9884, 0.6551], ["Si", 0.0757, 0.7225, 0.6094], ["O", 0.5178, 0.7508, 0.8996], ["O", 0.2101, 0.4842, 0.9459], ["O", 0.5984, 0.1136, 0.001], ["Hf", 0.6355, 0.6253, 0.9066], ["O", 0.7974, 0.4486, 0.6645], ["O", 0.2809, 0.7916, 0.8035], ["O", 0.2372, 0.4433, 0.6987], ["Hf", 0.859, 0.5277, 0.7191], ["Hf", 0.3623, 0.1337, 0.8949], ["O", 0.2804, 0.2892, 0.4927], ["O", 0.0528, 0.0592, 0.8388], ["O", 0.8404, 0.7468, 0.4983]]}, "structure_after_r2scan": {"lattice_angstrom": [[11.361, 0.0, 0.0], [0.0, 11.361, 0.0], [0.0, 0.0, 31.475]], "sites_fractional": [["Ge", 0.035, 0.9956, 0.4545], ["Ge", 0.2311, 0.2188, 0.4484], ["Ge", 0.983, 0.4941, 0.449], ["Ge", 0.2728, 0.7695, 0.447], ["Ge", 0.4857, 0.982, 0.4699], ["Ge", 0.7846, 0.2692, 0.4605], ["Ge", 0.5102, 0.5416, 0.4568], ["Ge", 0.7472, 0.7257, 0.4543], ["Ge", 0.1258, 0.3738, 0.4067], ["Ge", 0.3884, 0.1094, 0.4086], ["Ge", 0.1325, 0.8742, 0.4016], ["Ge", 0.3819, 0.6296, 0.4026], ["Ge", 0.6213, 0.3738, 0.4161], ["Ge", 0.8804, 0.1178, 0.4128], ["Ge", 0.6247, 0.8812, 0.4123], ["Ge", 0.8715, 0.6231, 0.4012], ["Ge", 0.9979, 0.2474, 0.3634], ["Ge", 0.2559, 0.0045, 0.3603], ["Ge", 0.0003, 0.7501, 0.3601], ["Ge", 0.2511, 0.4997, 0.3617], ["Ge", 0.5002, 0.2506, 0.3646], ["Ge", 0.7511, 0.9988, 0.3645], ["Ge", 0.5089, 0.7577, 0.3619], ["Ge", 0.7415, 0.4923, 0.3629], ["Ge", 0.125, 0.125, 0.3158], ["Ge", 0.375, 0.375, 0.3158], ["Ge", 0.125, 0.625, 0.3158], ["Ge", 0.375, 0.875, 0.3158], ["Ge", 0.625, 0.125, 0.3158], ["Ge", 0.875, 0.375, 0.3158], ["Ge", 0.625, 0.625, 0.3158], ["Ge", 0.875, 0.875, 0.3158], ["Ge", 0.0, 0.0, 0.2707], ["Ge", 0.25, 0.25, 0.2707], ["Ge", 0.0, 0.5, 0.2707], ["Ge", 0.25, 0.75, 0.2707], ["Ge", 0.5, 0.0, 0.2707], ["Ge", 0.75, 0.25, 0.2707], ["Ge", 0.5, 0.5, 0.2707], ["Ge", 0.75, 0.75, 0.2707], ["Ge", 0.125, 0.375, 0.2256], ["Ge", 0.375, 0.125, 0.2256], ["Ge", 0.125, 0.875, 0.2256], ["Ge", 0.375, 0.625, 0.2256], ["Ge", 0.625, 0.375, 0.2256], ["Ge", 0.875, 0.125, 0.2256], ["Ge", 0.625, 0.875, 0.2256], ["Ge", 0.875, 0.625, 0.2256], ["Ge", 0.0, 0.25, 0.1805], ["Ge", 0.25, 0.0, 0.1805], ["Ge", 0.0, 0.75, 0.1805], ["Ge", 0.25, 0.5, 0.1805], ["Ge", 0.5, 0.25, 0.1805], ["Ge", 0.75, 0.0, 0.1805], ["Ge", 0.5, 0.75, 0.1805], ["Ge", 0.75, 0.5, 0.1805], ["Ge", 0.125, 0.125, 0.1354], ["Ge", 0.375, 0.375, 0.1354], ["Ge", 0.125, 0.625, 0.1354], ["Ge", 0.375, 0.875, 0.1354], ["Ge", 0.625, 0.125, 0.1354], ["Ge", 0.875, 0.375, 0.1354], ["Ge", 0.625, 0.625, 0.1354], ["Ge", 0.875, 0.875, 0.1354], ["Ge", 0.9975, 0.9977, 0.087], ["Ge", 0.2526, 0.2563, 0.0891], ["Ge", 0.9976, 0.4974, 0.0888], ["Ge", 0.2488, 0.7542, 0.0885], ["Ge", 0.4997, 0.9971, 0.0926], ["Ge", 0.7468, 0.2557, 0.0876], ["Ge", 0.4914, 0.5012, 0.0887], ["Ge", 0.7585, 0.7479, 0.0914], ["Ge", 0.1196, 0.3701, 0.0427], ["Ge", 0.3674, 0.1116, 0.0482], ["Ge", 0.127, 0.8754, 0.0384], ["Ge", 0.359, 0.6162, 0.0426], ["Ge", 0.6207, 0.3891, 0.0406], ["Ge", 0.8662, 0.1226, 0.043], ["Ge", 0.6238, 0.8673, 0.0516], ["Ge", 0.8836, 0.6339, 0.0419], ["Ge", 0.9911, 0.2438, 0.9978], ["Ge", 0.2262, 0.0357, 0.994], ["Ge", 0.0495, 0.7035, 0.9952], ["Ge", 0.1945, 0.532, 0.9977], ["Ge", 0.5676, 0.2598, 0.9794], ["Ge", 0.7015, 0.0192, 0.0064], ["Ge", 0.5018, 0.7422, 0.0086], ["Ge", 0.7241, 0.5492, 0.9996], ["O", 0.1274, 0.9897, 0.6975], ["O", 0.1429, 0.6175, 0.8563], ["O", 0.7307, 0.6368, 0.7506], ["O", 0.7287, 0.2518, 0.6148], ["O", 0.588, 0.3943, 0.8119], ["O", 0.1999, 0.6219, 0.7671], ["Hf", 0.3495, 0.1389, 0.7499], ["Hf", 0.8041, 0.1282, 0.655], ["O", 0.6341, 0.6284, 0.4712], ["Hf", 0.6957, 0.8107, 0.7625], ["O", 0.4638, 0.3308, 0.6591], ["O", 0.7172, 0.97, 0.9548], ["O", 0.8817, 0.3891, 0.4672], ["O", 0.6159, 0.9711, 0.7458], ["O", 0.7609, 0.7554, 0.8896], ["O", 0.7067, 0.2363, 0.698], ["O", 0.4295, 0.8436, 0.9772], ["O", 0.4438, 0.5912, 0.683], ["O", 0.4185, 0.5194, 0.7699], ["O", 0.0195, 0.7234, 0.9399], ["O", 0.6621, 0.9502, 0.824], ["O", 0.91, 0.6085, 0.8357], ["O", 0.0541, 0.2482, 0.7549], ["Hf", 0.1835, 0.9377, 0.8223], ["O", 0.0275, 0.9006, 0.4983], ["O", 0.6268, 0.7897, 0.6939], ["Hf", 0.037, 0.0937, 0.9066], ["O", 0.984, 0.6235, 0.7491], ["Si", 0.7986, 0.6991, 0.8439], ["Hf", 0.0098, 0.7336, 0.5201], ["O", 0.3753, 0.8921, 0.7252], ["O", 0.3784, 0.8657, 0.4694], ["O", 0.4735, 0.2824, 0.7501], ["O", 0.9436, 0.2166, 0.9411], ["O", 0.0028, 0.4471, 0.6997], ["O", 0.8707, 0.0167, 0.8848], ["O", 0.7697, 0.3808, 0.872], ["Hf", 0.2629, 0.8856, 0.6709], ["O", 0.6786, 0.6145, 0.8379], ["O", 0.3149, 0.0312, 0.9487], ["Hf", 0.682, 0.9768, 0.8937], ["Hf", 0.3489, 0.7266, 0.7557], ["O", 0.6894, 0.2875, 0.9448], ["Hf", 0.408, 0.4336, 0.7081], ["O", 0.2382, 0.7806, 0.9189], ["O", 0.0176, 0.5758, 0.4939], ["O", 0.2484, 0.0302, 0.6297], ["Hf", 0.796, 0.5776, 0.6156], ["O", 0.7785, 0.2277, 0.5141], ["Hf", 0.8716, 0.2777, 0.5654], ["O", 0.2646, 0.2354, 0.7046], ["O", 0.6918, 0.1429, 0.8723], ["Hf", 0.6603, 0.3026, 0.7554], ["O", 0.4551, 0.241, 0.8556], ["Hf", 0.7796, 0.8286, 0.6616], ["O", 0.9092, 0.9616, 0.6619], ["Hf", 0.9777, 0.9483, 0.7325], ["O", 0.2314, 0.4773, 0.5612], ["Hf", 0.6417, 0.3654, 0.6527], ["O", 0.6204, 0.522, 0.6208], ["Hf", 0.0703, 0.6879, 0.8051], ["O", 0.414, 0.6652, 0.5866], ["O", 0.4332, 0.8468, 0.646], ["O", 0.1162, 0.1374, 0.9774], ["Hf", 0.1619, 0.4712, 0.8829], ["O", 0.8342, 0.8462, 0.7244], ["O", 0.5075, 0.0051, 0.9005], ["O", 0.2372, 0.7309, 0.6995], ["O", 0.0382, 0.2801, 0.5496], ["O", 0.8184, 0.7962, 0.8081], ["Hf", 0.8415, 0.0936, 0.8284], ["O", 0.189, 0.1977, 0.887], ["Hf", 0.6046, 0.3085, 0.8838], ["Hf", 0.3227, 0.1885, 0.6439], ["O", 0.7654, 0.5337, 0.9453], ["O", 0.0719, 0.8238, 0.8592], ["O", 0.3181, 0.443, 0.859], ["Hf", 0.0627, 0.0566, 0.6388], ["O", 0.1413, 0.226, 0.6376], ["O", 0.0837, 0.3965, 0.8261], ["Hf", 0.5972, 0.5589, 0.7806], ["O", 0.9038, 0.3838, 0.9933], ["O", 0.9807, 0.4355, 0.8956], ["O", 0.8059, 0.4139, 0.7716], ["O", 0.8542, 0.6652, 0.6699], ["Hf", 0.2091, 0.3121, 0.5517], ["O", 0.4175, 0.5506, 0.5005], ["Hf", 0.4023, 0.3719, 0.8139], ["O", 0.1501, 0.7114, 0.5669], ["Si", 0.5956, 0.0397, 0.7914], ["O", 0.1069, 0.8547, 0.6297], ["O", 0.6917, 0.7356, 0.6149], ["O", 0.2987, 0.9823, 0.8683], ["Si", 0.102, 0.8106, 0.9102], ["O", 0.1323, 0.1108, 0.4692], ["O", 0.941, 0.7166, 0.5853], ["Hf", 0.5198, 0.6789, 0.6348], ["O", 0.6073, 0.6519, 0.9778], ["Hf", 0.3901, 0.8676, 0.9159], ["O", 0.4599, 0.0675, 0.7937], ["O", 0.3342, 0.2385, 0.5849], ["O", 0.4693, 0.2444, 0.9363], ["Hf", 0.1253, 0.5878, 0.7069], ["O", 0.8492, 0.4472, 0.5784], ["O", 0.5298, 0.7258, 0.7745], ["O", 0.9632, 0.1668, 0.6832], ["Hf", 0.9052, 0.4206, 0.8328], ["O", 0.2789, 0.2696, 0.7911], ["O", 0.6066, 0.4492, 0.7218], ["Hf", 0.3017, 0.6208, 0.5424], ["O", 0.0654, 0.8535, 0.7757], ["O", 0.2068, 0.7101, 0.4924], ["O", 0.9177, 0.1275, 0.6029], ["Hf", 0.8523, 0.3767, 0.9321], ["Hf", 0.529, 0.9444, 0.6876], ["O", 0.5564, 0.4728, 0.8988], ["O", 0.4283, 0.0903, 0.6875], ["O", 0.0877, 0.6258, 0.6452], ["Hf", 0.0917, 0.2963, 0.6978], ["Hf", 0.1123, 0.2209, 0.8107], ["O", 0.0796, 0.9424, 0.9305], ["O", 0.8953, 0.0471, 0.771], ["O", 0.684, 0.1542, 0.7902], ["O", 0.2089, 0.0669, 0.7806], ["O", 0.9233, 0.2427, 0.8315], ["O", 0.6807, 0.9945, 0.6557], ["Si", 0.0714, 0.7256, 0.6103], ["O", 0.5059, 0.7462, 0.8995], ["O", 0.2083, 0.4882, 0.9453], ["O", 0.5775, 0.1218, 0.0066], ["Hf", 0.6265, 0.627, 0.9067], ["O", 0.7934, 0.4542, 0.6649], ["O", 0.2858, 0.8041, 0.8049], ["O", 0.2322, 0.4506, 0.7006], ["Hf", 0.8516, 0.5335, 0.7195], ["Hf", 0.3585, 0.136, 0.8959], ["O", 0.2747, 0.2911, 0.4943], ["O", 0.0518, 0.0658, 0.8414], ["O", 0.84, 0.7475, 0.4973]]}, "definitions": "The barrier for holes is the channel's valence edge less the insulator's, and that for electrons is the insulator's conduction edge less the channel's. By our own rule, the glass's valence edge passes over one filled level for every 20 anions, which in oxides usually puts it 0.2 to 0.7 eV under the highest, and with nitrogen can put it further. Its conduction edge passes over up to as many empty levels that are spread over fewer than ten atoms.", "run_times": ["r²SCAN and HSE06 on the channel's crystal in our DFT code (8 atoms): 44 s on 16 vCPUs (Intel Xeon).", "melt, quench and vibrations of the glass with PET-MAD, 6 runs (99 atoms): 1,576 to 2,757 s each on 4 vCPUs (AMD EPYC).", "r²SCAN relaxation of the glass in our DFT code, 6 runs (99 atoms): 158 to 299 s each on 16 vCPUs (AMD EPYC, Intel Xeon).", "levels of the glass in our DFT code, once with HSE06 and twice with dielectric-dependent PBE0, 6 runs (99 atoms): 419 to 753 s each on 16 vCPUs (AMD EPYC, Intel Xeon).", "melt and quench of the insulator on the channel with PET-MAD, 10 runs (227 atoms): 468 to 1,348 s each on 16 vCPUs (AMD EPYC, Intel Xeon).", "r²SCAN relaxation of the stack in our DFT code, 10 runs (227 atoms): 313 to 645 s each on 16 vCPUs (AMD EPYC, Intel Xeon)."]}